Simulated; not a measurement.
{"formula": "HoIrIn", "space_group": "P-62m", "property": "optical response and colour of a metal", "method": {"name": "r²SCAN", "program": "our DFT code", "known_error": "In our tests on 21 metals, its reflectance near 633 nm missed the measured one by 4 percentage points in the median, but by 19 to 28 in copper, TiN and AuAl₂, and in an earlier test by 38 in VN."}, "notes": ["The spectrum is that of independent particles, without local fields or spin–orbit coupling. The free electrons' damping isn't calculated, but taken as 0.1 eV. The transitions between bands are smeared by 0.1 eV, and their lifetimes, which would smooth peaks and dips, are left out.", "A reflectance is a flat surface's at normal incidence, and the colour is that of its mirror reflection in daylight. They and ε are means over polarisations. The film is free-standing and has that mean ε, and the sunlight is AM1.5G. The sphere is far smaller than the wavelength, and a value for a range is a mean over photon energy. The dip is the lowest clear local minimum from 390 to 750 nm, and its place is only rough.", "The 4f electrons of Ho are held in the core, so every transition from or to them is missing.", "The lowest plasmon is taken as the first energy at which ε₁ rises through zero with an ε₂ under 2, or under 5 if that zero is sharp. The strongest peak of energy loss can lie far higher. Over 8 eV ε₁ often grazes zero, so the plasmon can be many eV wide, and another zero could have counted. Its energy hasn't been tested against measurement.", "The remaining notes are on the crystal's structure and ground state.", "Ho is calculated as trivalent, with its 4f electrons held in the core, so their moment and levels are left out. Its PAW file is pslibrary's, regenerated with an added f projector that was set by agreement with VASP.", "The ground state's values with spin–orbit coupling are our DFT code's without it, plus the changes that VASP finds in r²SCAN, since our DFT code can't add it with our PAW files that hold 4f electrons in the core."], "values": {"unscreened_plasma_energy_of_free_electrons_eV": 3.29, "least_unscreened_plasma_energy_over_polarisations_eV": 2.68, "polarisation_of_plasmon_and_onset": "along c", "lowest_plasmon_eV": 13.99, "interband_onset_eV": null, "reflectance_percent": {"450 nm": 49, "550 nm": 45, "633 nm": 51, "650 nm": 54}, "permittivity_at_633_nm": {"ε1": -2.2, "ε2": 14}, "dip_in_reflectance": {"wavelength_nm": 530, "reflectance_percent": 45}, "interband_ε2": {"0.5 eV": 71, "0.75 eV": 69, "1 eV": 36, "1.25 eV": 28, "1.5 eV": 25, "2 eV": 13, "3 eV": 17, "5 eV": 8.2}, "plasmonic_quality_−ε1/ε2_at_633_nm": 0.16, "colour_CIELAB": {"L*": 74, "a*": 5, "b*": -3, "C*": 6}, "sunlight_absorbed_by_an_opaque_piece_percent": 42, "daylight_through_a_10_nm_film_percent": 31, "width_of_hyperbolic_range_eV": 0.0, "absorption_of_a_small_sphere_in_water_um2_per_um3": {"400 to 700 nm": 15, "700 to 1350 nm": 5.4}, "mean_interband_ε2_from_800_to_2500_nm": 45}, "structure": {"cell": {"a": 7.432, "c": 3.932}, "sites": [["Ho", "3f", 0.4057, 0, 0], ["Ir", "1a", 0, 0, 0], ["Ir", "2d", "1/3", "2/3", 0.5], ["In", "3g", 0.7432, 0, 0.5]], "relaxed_in": "r²SCAN", "starting_structure": "a calculated one from the Materials Project"}, "ground_state": {"method": "r²SCAN", "program": "our DFT code", "energy_above_hull_meV_per_atom": 0, "magnetic_order_without_4f_moments": "none"}, "notes_on_the_results": {"notes": ["The free electrons' plasma energy is 3.29 eV (2.7 across c and 4.3 along c). The plasmon is given for light polarised along c, where the crystal conducts best. That polarisation's ε₁ first rises through zero at 1.20 eV, but with an ε₂ of 21 that is too damped to count as a plasmon. The lowest zero that is sharp, or has little loss, is the plasmon at 13.99 eV.", "Up to 8 eV, the mean ε₂ of the transitions between bands has local peaks of 18 at 2.9 eV and 10 at 4.6 eV. For light polarised along c, the ε₂ of the transitions between bands is already over 1 at 0.3 eV, the lowest energy that is looked at, so no onset is given. A clear window, in which it stays under 1 just above the plasmon, is looked for only where the plasmon lies under 5 eV.", "Between 0.5 and 5 eV, a small sphere of it in water absorbs with its most prominent peak at 4.28 eV, where its cross-section for each volume is 50 μm² per μm³ and ε is −0.48 + 7.7i for the polarisation that absorbs most. By 5 eV that cross-section has risen further, to 61. The sphere's plasmon needs ε₁ near −3.5 and a small ε₂.", "From 0.38 eV to 0.69 eV, ε₁ is negative for one polarisation and positive for another, and that is the widest of several such stretches. But to count as hyperbolic it has to be larger in size than ε₂ in both, and no such range is 0.05 eV wide. Within that stretch it comes nearest at 0.52 eV, where ε is 8.1 + 91i across c and −37 + 52i along c."]}, "run_times": {"this_property": ["Our DFT code, r²SCAN single point with independent-particle optics (9 atoms, 396 k-points, 84 empty bands): 12 min on 4 vCPUs (AMD EPYC)."]}}